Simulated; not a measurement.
{"formula": "Na3LaY2Te6", "space_group": "C2/m", "property": "band gap", "method": {"name": "HSE06, without phonons or spin–orbit coupling, but for the values that name the coupling", "program": "dft", "known_error": "In our tests on 150 semiconductors to which it gave 1 to 4 eV, HSE06 missed the measured gap by 0.3 eV on average, and was up to about 1 eV too narrow in ionic ones."}, "notes": ["HSE06's band edges were sought on its k-mesh, at points where the ground state's bands lie at or near their edges, and where its own levels pointed to a narrower gap. So a place that symmetry doesn't fix is usually taken from those bands, and is only rough.", "The change that spin–orbit coupling makes to the gap is from HSE06 made self-consistent with it.", "In our tests on 16 gaps under 4 eV, HSE06 with the coupling was 0.2 eV narrower than measured on average, and it can be 1 eV narrower in an ionic crystal.", "Coordinates of k are in the reciprocal axes of the conventional cell."], "structure": {"cell": {"a": 7.742, "b": 13.415, "c": 7.864, "beta": 109.2}, "sites": [["Na", "2a", 0, 0, 0], ["Na", "4g", 0, 0.337, 0], ["La", "2d", 0, 0.5, 0.5], ["Y", "4h", 0, 0.1671, 0.5], ["Te", "4i", 0.2349, 0, 0.7388], ["Te", "8j", 0.2479, 0.1723, 0.2612]], "relaxed_in": "r²SCAN+rVV10", "starting_structure": "a calculated one from the Alexandria database"}, "values": {"band_gap_eV": 1.92, "gap_type": "indirect", "valence_top_at": "Γ", "conduction_bottom_at": "zone-boundary point k = (0, 1, 0)", "least_direct_gap_eV": 2.43, "least_direct_gap_at": "near k = (0, 0.79, 0)", "band_gap_with_spin_orbit_eV": 1.61, "least_direct_gap_with_spin_orbit_eV": 2.3}, "ground_state": {"method": "r²SCAN+rVV10", "program": "dft", "energy_above_hull_meV_per_atom": 4, "band_gap_eV": 1.6, "band_gap_with_spin_orbit_eV": 1.33, "magnetic_order": "none"}, "run_times": {"this_property": ["HSE06 single point with band energies, 2 runs (12 atoms): 14 s (12 k-points, bands at 1 k-point) and 42 s (3×3×3 k-mesh, bands at 8 k-points) on 16 vCPUs (Intel Xeon).", "HSE06+SOC single point with band energies (12 atoms, 12 k-points, bands at 1 k-point): 69 s on 32 vCPUs (Intel Xeon).", "Together these used 52 vCPU-minutes."]}}